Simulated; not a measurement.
{"formula": "LaSc2", "space_group": "P-3m1", "property": "orbital make-up of the electronic states", "method": {"name": "r²SCAN, with Löwdin's projections of the states", "program": "our DFT code", "known_error": "In our tests on 61 crystals, our DFT code and VASP agreed within 0.05 eV on a centre and 1 point on a share nine times in ten, but another choice of orbitals often changes a share by 10 to 60% of itself, and typically moves a centre by 0.1 eV, or by 0.3 for an early metal's d and 0.7 for a metal's p."}, "notes": ["Our DFT code projects the states on free atoms' orbitals, made orthogonal by Löwdin's method, and our own script averages over energy, so counts and shares are approximate.", "A shell's centre is the mean energy of the middle 80% of its filled states, over all its element's atoms, and its marks are the means around their 10% and 90% points. Its count includes its share of the bonds, so a formally empty shell has one too.", "Energies are from the Fermi level, and states are counted down to −12 eV, or −17 for La 5d and Sc 3d. A shell may have gaps between its marks, so its centre is a mean and needn't be a level. Weight in a distant band can pull a mark far out, and the centre too.", "Densities of states are of both spins, and are converged to about 5%, except beside narrow peaks and in dips. Those at the Fermi level are averaged over about 0.1 eV, so beside a steep edge they take in its tail.", "The rest of the states lies in shells that aren't named, such as most elements' outer s, or in no orbital, as between the atoms. Most metals' empty p shells aren't projected on, so their neighbours' counts and shares take in part of that weight.", "The d shells of La and Sc are wide enough to take in part of the neighbours' states, so their weight in the filled states and at the Fermi level can be too high.", "The f shell of La is empty in the free atom, so its count is mixed in from other states, and its weight in the filled states and at the Fermi level depends much on the projection.", "The remaining notes are on the crystal's structure and ground state.", "r²SCAN can give a metal moments that are too large, or that the real one lacks, and can choose the wrong order."], "values": {"filled_shells": {"La 5d": {"electrons_per_atom": 2.6, "centre_eV": -0.99, "lower_mark_eV": -2.0, "upper_mark_eV": -0.2}, "La 4f": {"electrons_per_atom": 0.1, "centre_eV": -0.58, "lower_mark_eV": -1.4, "upper_mark_eV": -0.1}, "Sc 3d": {"electrons_per_atom": 1.8, "centre_eV": -0.81, "lower_mark_eV": -1.9, "upper_mark_eV": -0.2}}, "states_at_the_fermi_level_per_eV_per_atom": 0.95, "mean_states_per_eV_per_atom_in_ranges_from_the_fermi_level": {"−1.5 to 0 eV": 1.35, "−0.3 to 0 eV": 1.28, "0 to 0.3 eV": 1.18, "0 to 1.5 eV": 1.67}, "shares_at_the_fermi_level_percent": {"Sc 3d": 52, "La 5d": 33, "La 4f": 4, "the rest": 11}, "states_at_the_fermi_level_per_eV_per_atom_of_its_element": {"La 5d": 0.93, "La 4f": 0.11, "Sc 3d": 0.74}}, "structure": {"cell": {"a": 3.419, "c": 16.974}, "sites": [["La", "2d", "1/3", "2/3", 0.104], ["Sc", "2d", "1/3", "2/3", 0.4218], ["Sc", "2d", "1/3", "2/3", 0.7296]], "relaxed_in": "r²SCAN", "starting_structure": "a calculated one from the Alexandria database"}, "ground_state": {"method": "r²SCAN", "program": "our DFT code", "energy_above_hull_meV_per_atom": 77, "magnetic_order": "ferromagnetic"}, "notes_on_the_results": {"notes": ["Within 1.5 eV of the Fermi level the density of states, per eV and atom and averaged over about 0.1 eV, is highest (2.30) at +1.45 eV. Within 1.5 eV of the Fermi level it is lowest (0.92) at +0.05 eV."]}, "run_times": {"this_property": ["Our DFT code, r²SCAN single point with density of states (6 atoms, 432 k-points, 1,936-point k-mesh for the density of states, spin-polarised): 33 s on 16 vCPUs (Intel Xeon)."]}}